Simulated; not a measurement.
{"formula": "Mg3VO4", "space_group": "P2/c", "property": "altermagnetism and spin splitting", "method": {"name": "r²SCAN+U (U = 1 eV on V)", "program": "dft", "known_error": "Its classing of a given order agreed with a second analysis for all 137 antiferromagnets in our tests, so it is as sure as the calculated order and structure."}, "notes": ["These values belong to the calculated collinear order, which may well not be the real one, and another order would have others.", "The remaining notes are on the crystal's structure and ground state.", "In our tests on oxides, the gap in r²SCAN with a U missed measured ones by 0.5 eV on average, and was about as often too wide as too narrow.", "r²SCAN+U can choose the wrong magnetic order, or give one to a crystal that really has none."], "caution": "The crystal's structure or ground state is in some doubt; see the notes after the results.", "values": {"is_altermagnet": false, "largest_spin_moment_within_a_sphere_μB": 2.2}, "structure": {"cell": {"a": 5.203, "b": 5.996, "c": 5.162, "beta": 109.34}, "sites": [["Mg", "2e", 0, 0.1236, 0.25], ["Mg", "2e", 0, 0.626, 0.25], ["Mg", "2f", 0.5, 0.8769, 0.25], ["V", "2f", 0.5, 0.3792, 0.25], ["O", "4g", 0.2398, 0.3691, 0.5001], ["O", "4g", 0.2485, 0.1219, 0.9962]], "relaxed_in": "r²SCAN+U (U = 1 eV on V)", "starting_structure": "a calculated one from the Open Quantum Materials Database"}, "ground_state": {"method": "r²SCAN+U", "program": "dft", "energy_above_hull_meV_per_atom": 4, "magnetic_order": "antiferromagnetic"}, "notes_on_the_results": {"notes": ["In the calculated order, spins are opposed in all of the V–V pairs at 2.96 Å. The real crystal's pattern can be another.", "It isn't an altermagnet, since a translation takes one spin's atoms to the other's, which makes the two spins' bands the same at every k-point. None of the orders that were searched is one.", "The remaining notes are on the crystal's structure and ground state.", "The lowest calculated mixture of competing phases rests on the fitted energy of V, with which that metal's compounds are usually off by 0.1 eV for each of its atoms, and seldom by over 0.3. Alloys and other metal-rich compounds of V are left out in r²SCAN+U, and one of them might lower the mixture."]}}